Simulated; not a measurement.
{"formula": "BiSb7Te12", "space_group": "C2/m", "property": "lattice thermal conductivity", "of": {"temperature_K": 300}, "method": {"name": "the phonons' Boltzmann equation with three-phonon, four-phonon and isotope scattering, and wave-like tunnelling between branches, on forces from r²SCAN+rVV10", "program": "The DFT code, phono3py 4.13 and FourPhonon 1.3, with our own scripts for the force constants", "known_error": "Our test against measurement left out runs that failed such a check."}, "notes": ["The conductivity is the ordered model's. Scattering by disorder is left out, so the disordered alloy's may be several times lower, above all where it mixes unlike masses.", "This cell is nearly made up of copies of a smaller one, whose branches it folds together, so tunnelling's share isn't settled. In our test, on structures that a learned potential relaxed and with its forces, practically pure MgO, Si and AlN in cells of 16 to 64 atoms got 11 to 25% less conductivity than in their own cells, and up to 22% of it counted as tunnelling, against under 1%.", "An element's sites are numbered in the order in which the structure lists them.", "Wavevectors q are in the reciprocal axes of the conventional cell.", "The vibrations are calculated without spin–orbit coupling, which can shift them with such heavy atoms.", "The remaining notes are on the crystal's structure and ground state.", "The ground state's band edges weren't searched for again with spin–orbit coupling, so its gap with that may be too wide. The ground state's two gaps alone don't show whether spin–orbit coupling has inverted the bands.", "Without spin–orbit coupling, the gap in r²SCAN+rVV10 of a compound of Pb, Bi or Po can be far wider than the real one, as it is in PbTe and Bi₂Te₃.", "With spin–orbit coupling a gap in r²SCAN+rVV10 is usually too narrow, unless the bands are inverted, so it needn't be nearer the real one than the gap without."], "caution": "Some of these results are doubtful; see the notes after them.", "structure": {"cell": {"a": 14.898, "b": 17.192, "c": 11.474, "beta": 115.62}, "sites": [["Bi", "4i", 0.1035, 0, 0.8066], ["Sb", "4i", 0.3949, 0, 0.1879], ["Sb", "8j", 0.1004, 0.2498, 0.8055], ["Sb", "8j", 0.146, 0.375, 0.1919], ["Sb", "8j", 0.1477, 0.1257, 0.1908], ["Te", "2a", 0, 0, 0], ["Te", "2b", 0, 0.5, 0], ["Te", "4g", 0, 0.2499, 0], ["Te", "4i", 0.2198, 0, 0.6411], ["Te", "4i", 0.2852, 0, 0.3531], ["Te", "8j", 0.0341, 0.3754, 0.3547], ["Te", "8j", 0.0393, 0.1284, 0.3591], ["Te", "8j", 0.215, 0.2503, 0.6455], ["Te", "8j", 0.2491, 0.3741, -0.0004]], "relaxed_in": "r²SCAN+rVV10", "starting_structure": "an ordered model of a disordered alloy, made by putting other elements into a structure from the Materials Project or the Crystallography Open Database and relaxing it with the learned potential PET-OMat"}, "values": {"conductivity_W_per_m_K": null}, "ground_state": {"method": "r²SCAN+rVV10", "program": "dft", "energy_above_hull_meV_per_atom": 0, "magnetic_order": "none"}, "notes_on_the_results": {"notes": ["The conductivity isn't settled, since much of the heat would pass by tunnelling between modes, which this method overestimates in a crystal of weakly bound layers, chains or molecules.", "The solution itself came to 1.28 W/(m K), as a mean over directions. That and the figures below may be far off, and count as no values. The force constants were fitted to the forces in 70 randomly displaced supercells, with Born charges found by perturbation theory with r²SCAN.", "By direction, the solution came to 1.75 W/(m K) along a, 1.54 along b and 0.79 along c, and its principal values are 0.55, 1.54 and 1.75. The lowest lies 1° from the normal to a and b. The lowest isn't settled, since much of it is tunnelling between modes, which this method overestimates across weakly bound layers or chains.", "The heat capacity is 1.23 MJ/(m³ K). In displacements as large as classical thermal motion's, the cubic forces are 22% of the harmonic ones. The strongest bonds set that figure, which says little of a loosely held atom. Over all the modes, most of which carry little heat, the phonons' widths are on average 3.4% of their frequencies. Four-phonon collisions make 6% of the scattering of those that carry the heat.", "Half of the heat is carried by phonons below 21 cm⁻¹, and nine tenths below 66, in a spectrum that reaches 169. Half is carried by free paths of over 46 nm, in modes that hold 0.54% of the heat capacity. Half is carried by phonons that are faster than 1.5 km/s, and half by those that live longer than 25 ps. These medians follow whichever modes still carry the heat, so more scattering can raise them.", "By frequency, in steps of 10 cm⁻¹ from zero, the shares of the heat are 10, 36, 30, 8, 3, 3, 2, 2, 1 and 2%, with 5% above 100. By branch, counted from the lowest at each wavevector, the first 6 carry 27, 20, 28, 4, 2 and 1%, and the other 114 together 18%.", "These are the 8 modes with the largest shares of the heat on this mesh of 150 wavevectors, each with its number of equivalent wavevectors, its frequency, speed and lifetime, and their joint share: branch 3 at q = (1/5, 0, 0), ×2, 14 cm⁻¹, 2.9 km/s, 91 ps, 4.8%; branch 3 at q = (0, 1/3, 0), ×2, 21 cm⁻¹, 3.0 km/s, 35 ps, 2.9%; branch 3 at q = (1/5, 1/3, −1/5), ×4, 24 cm⁻¹, 2.6 km/s, 30 ps, 2.9%; branch 3 at q = (0, 0, 1/5), ×2, 14 cm⁻¹, 2.0 km/s, 94 ps, 2.9%; branch 2 at q = (1/5, 0, −1/5), ×2, 8 cm⁻¹, 1.2 km/s, 220 ps, 2.7%; branch 1 at q = (1/5, 1/3, 0), ×4, 12 cm⁻¹, 1.7 km/s, 59 ps, 2.5%; branch 2 at q = (1/5, 1/3, 0), ×4, 13 cm⁻¹, 2.0 km/s, 41 ps, 2.4%; branch 1 at q = (0, 1/3, 0), ×2, 9 cm⁻¹, 1.3 km/s, 140 ps, 2.3%. The modes nearest Γ also stand for the longer waves that the mesh misses, so their shares, and those of the lowest frequencies, depend on the mesh.", "It would be 6% higher without four-phonon scattering, the same with one isotope of each element, and the same by relaxation times, which treat every collision as resisting the flow. Tunnelling between modes gives 25% of it, or 0.33 W/(m K), which is left out of the shares of the heat above. Our own correction for the longest sound waves, which phono3py's mesh samples poorly, gives 13% of the conductivity. In grains of 100 nm, whose walls scatter every phonon, it is 0.94 W/(m K), or 73% as much. That includes 0.33 W/(m K) of tunnelling, which was calculated again with the walls' scattering added to the modes' widths. Of the heat in those grains, tunnelling aside, half is carried below 25 cm⁻¹ and nine tenths below 88, and the lowest three branches carry 63%. Tunnelling isn't calculated again for the mean values without four-phonon scattering and with one isotope of each element, but is held at 0.33 W/(m K).", "By the fitted force constants, the lowest optical mode at Γ is 35 cm⁻¹, with 47% of its kinetic energy on Sb (24% on Sb3 and 11% on Sb2), 30% on Bi and 23% on Te; and the lowest mode of the waves that double the cell, at q = (0, 0, 1/2), is 15 cm⁻¹, moving the atoms mostly along a, with 45% of its kinetic energy on Te, 44% on Sb (13% on Sb2 and 13% on Sb3) and 11% on Bi. Under 40 cm⁻¹ the fit can be off by tens of cm⁻¹, and can hide a weak instability. A mode can be low because its atoms are heavy, so these shares needn't show which atom is held most loosely.", "Its harmonic spectrum, by frozen waves, leaves it unsettled whether any mode is imaginary."]}, "run_times": {"this_property": ["Drawing of randomly displaced supercells: 4 s on 4 vCPUs (AMD EPYC).", "r²SCAN+rVV10 single point, 70 runs: from 1.9 min (120 atoms, 6 k-points) to 10 min (200 atoms, 2×2×2 k-mesh) on 16 vCPUs (AMD EPYC), summing to 5.8 h.", "r²SCAN+rVV10 single point, 4 runs (200 atoms): from 5.9 min (9 k-points) to 11 min (12 k-points) on 32 vCPUs, summing to 32 min.", "r²SCAN DFPT permittivity and Born charges with their ground state (40 atoms, 36 k-points, further k-points of its own for the field's response): 40 min on 16 vCPUs (AMD EPYC).", "phono3py and FourPhonon, phonon Boltzmann transport with three-phonon scattering and randomly sampled four-phonon processes, after a fit of force constants to given forces (40 atoms, 150 three-phonon q-points): 19 min on 16 vCPUs (Intel Xeon).", "Together these used 126 vCPU-hours."]}}